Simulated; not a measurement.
{"formula": "Ag7AsS6", "space_group": "P2_13", "property": "the gap in a hybrid whose exact exchange follows the crystal's screening at every distance", "method": {"name": "a range-separated dielectric-dependent hybrid, starting from the crystal as relaxed in r²SCAN", "program": "dft", "run_in": "DD-RSH-CAM with spin–orbit coupling", "in_general": "DD-RSH-CAM (Chen et al., 2018, Phys. Rev. Materials 2, 073803) has full exact exchange at short range, and at long range a share 1/ε∞, by r²SCAN. Elements beyond Ni bring spin–orbit coupling, except beside some lanthanides. Zero-point motion is omitted. On 37 semiconductors without O or Cu, at measured cells, its mean error was 0.16 eV, and plain HSE06's 0.22. Many oxides' gaps are 0.5 to 1 eV too wide. The DFT code gives the permittivity, the screening and the levels. Our own scripts fit the range, and find the band edges, taking levels between the k-mesh's points from a like hybrid of shorter range."}, "notes": ["The DFT code calculated the crystal as relaxed in r²SCAN, with no atom moved, and made its orbitals self-consistent in the dielectric-dependent hybrid DD-RSH-CAM. Here its share of exact exchange falls from 100% at short range to 12.9% at long range, and the rest is PBE's. The share is half way down when two electrons are 0.37 Å apart.", "The share at long range is the inverse of the electronic permittivity, which by perturbation theory in r²SCAN is 7.74."], "structure": {"cell": {"a": 10.51}, "sites": [["Ag", "4a", 0.349, 0.349, 0.349], ["Ag", "12b", 0.0126, 0.2792, 0.0097], ["Ag", "12b", 0.0742, 0.8998, 0.7353], ["As", "4a", 0.7482, 0.7482, 0.7482], ["S", "4a", 0.217, 0.217, 0.217], ["S", "4a", 0.4819, 0.4819, 0.4819], ["S", "4a", 0.8691, 0.8691, 0.8691], ["S", "12b", 0.1294, 0.1219, 0.8631]], "relaxed_in": "r²SCAN", "starting_structure": "a measured one from the Crystallography Open Database"}, "values": {"band_gap_by_DD-RSH-CAM_in_eV": 1.75, "excess_of_the_least_direct_gap_over_the_band_gap_by_DD-RSH-CAM_in_eV": 0, "electronic_permittivity_by_r²SCAN": 7.74, "inverse_range_of_the_screening_in_Å⁻¹": 1.29}, "notes_on_the_results": {"notes": ["The inverse range, μ = 1.29 Å⁻¹, is fitted to the screening, as calculated at 2600 wavevectors in the random-phase approximation on r²SCAN's bands.", "Band gap in DD-RSH-CAM, with spin–orbit coupling: 1.75 eV, direct, at Γ. Without the coupling the band gap is 1.79 eV."]}, "run_times": {"this_calculation": ["r²SCAN DFPT permittivity and Born charges with their ground state (56 atoms, 3×3×3 k-mesh, further k-points of its own for the field's response): 6.4 min on 16 vCPUs (AMD EPYC).", "RPA@r²SCAN dielectric matrix at one q-point with its ground state (56 atoms, 1 k-point, 4,843 empty bands, 100 eV screening cutoff): 13 min on 16 vCPUs (AMD EPYC).", "DD-RSH-CAM single point (56 atoms, 4 k-points): 6.5 min on 32 vCPUs (Intel Xeon).", "DD-RSH-CAM's screened stand-in single point with band energies (56 atoms, 4 k-points, bands at 3 k-points): 8.4 min on 32 vCPUs (AMD EPYC).", "r²SCAN+SOC single point with band energies (56 atoms, 3×3×3 k-mesh, with a search for the band edges over many further k-points): 2.4 min on 16 vCPUs (AMD EPYC).", "DD-RSH-CAM+SOC single point (56 atoms, 4 k-points): 3.1 h on 32 vCPUs (Intel Xeon).", "Together these used 111 vCPU-hours."]}}